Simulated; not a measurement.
{"formula": "CdS", "space_group": "P6_3mc", "property": "point defect", "of": {"defect": "Co on Cd's site", "site": ["Cd", "2a", 0, 0, 0]}, "method": {"name": "r²SCAN+rVV10 supercell at one k-point, searched from several starting structures in PBEsol, corrected for its size, and set against HSE06's band edges", "program": "VASP 6.6.1, with our DFT code for the band edges and the permittivity, and pydefect 0.10.1 for the correction", "known_error": "Twenty-nine levels of Ti to Cu, nearly all in tetrahedral semiconductors, were 0.2 eV from measured ones on average, but both in gaps of over 3.5 eV were 0.8 too high; formation energies were 0.5 eV off for Schottky and Frenkel pairs, nearly all in halides, and a like calculation of neutral oxygen vacancies was 0.8 eV off."}, "notes": ["Charges from +3 to −1 were calculated, in a supercell of 56 atoms whose images lie 11.0 Å apart. There, at one mean-value k-point, away from Γ, VASP relaxed 26 defect structures with PBEsol, and then, with r²SCAN+rVV10, the best at each charge that the defect held. A relaxation stops, often at its first step in the second functional, once it is predicted to gain under 4 meV more in the first or 8 meV in the second, and that gain is counted. One that runs out of steps may have up to 50 meV left. The size correction (after Kumagai and Oba) uses a static permittivity of 8.7 to 9.0 by axis. Of two sites it is on the one that is lowest at a charge of +1, by 0.00 eV in PBEsol. Its other charges were started only there, and on another site its levels may differ.", "The remaining notes are on the crystal's structure and ground state.", "A crystal with this formula and space group has been made, but this one began from another, predicted structure, and needn't have the same arrangement of atoms.", "The gap in r²SCAN+rVV10 is typically 20 to 30% too narrow, by our tests."], "caution": "Some of these results are doubtful; see the notes after them.", "structure": {"cell": {"a": 4.141, "c": 13.489}, "sites": [["Cd", "2a", 0, 0, 0], ["Cd", "2b", "1/3", "2/3", 0.2502], ["S", "2a", 0, 0, 0.188], ["S", "2b", "1/3", "2/3", 0.4382]], "relaxed_in": "r²SCAN+rVV10", "starting_structure": "a calculated one from the Alexandria database"}, "values": {"host_band_gap_eV": 2.18, "stable_charges": [1, 0], "further_charges_may_be_stable": true, "transition_levels": [{"charges": "+1/0", "above_valence_band_eV": 0.2, "below_conduction_band_eV": 1.98}], "formation_energy_with_fermi_level_at_valence_band_top_eV": {"+1": -0.01, "0": 0.19, "-1": 2.78}, "formation_energy_with_fermi_level_in_mid_gap_eV": 0.19, "growth_for_these_energies": {"favours_the_defect": "most", "chemical_potentials_from_elements_at_0_K_eV": {"Co": 0.0, "Cd": -0.58}, "in_equilibrium_with": ["solid CoS from our own calculations"]}, "unpaired_electrons": {"+1": 4, "0": 3}, "capture_of_a_carrier": {"charge_before": 1, "captures": "electron", "zero_phonon_line_eV": 1.98, "relaxation_energy_eV": 0.24, "mean_phonon_energy_meV": 35, "huang_rhys_factor": 7.0, "classical_barrier_to_nonradiative_capture_eV": 3.07, "emission_peak_if_radiative_eV": 1.74, "emission_width_at_300_K_eV": 0.28}}, "ground_state": {"method": "r²SCAN+rVV10", "program": "our DFT code", "energy_above_hull_meV_per_atom": 0, "magnetic_order": "none"}, "notes_on_the_results": {"notes": ["Aligned by the mean electrostatic potential, HSE06's valence-band top lies 0.37 eV below r²SCAN+rVV10's, and its conduction-band bottom 0.26 eV above r²SCAN+rVV10's, whose gap is 1.55 eV with the supercell's settings. Unless it is said below, a deep level stays put while those edges move, so its depth changes by that edge's shift.", "No negative state was found to be stable in the gap (though the crossing (0/−1) lies only 0.41 eV inside the conduction band).", "At a charge of +1, with four unpaired electrons and 76% of the atoms' spin on one Co, it has 4 S at 2.27 Å, where Cd had 4 S at 2.53 Å. At a charge of 0, with three unpaired electrons and 90% of the atoms' spin on one Co, it has 4 S at 2.31 Å, where Cd had 4 S at 2.53 Å.", "At a charge of +1 the defect can capture an electron from the conduction-band bottom, which frees 1.98 eV. The atoms then move, by 1.5 amu^½ Å in mass-weighted distance, and give 0.24 eV to phonons, so the emission peaks at 1.74 eV. Of that relaxation, 0.11 eV is the correction for the cell's size, mostly for the ions' polarisation beyond it. The motion and its forces are only those within the cell. By the forces that set off that motion, the phonons' mean energy is 35 meV, and so the Huang–Rhys factor is 7.0. That makes the band 0.22 eV wide at half its height in the cold, and 0.28 eV at 300 K. The two states' parabolas cross 3.1 eV up, which is the classical barrier to capture without light. Any error in HSE06's gap passes into these energies. Stiff modes rule the phonons' mean energy, so the Huang–Rhys factor is a lower bound. This isn't the light of a transition within Co's own d or f shells, which wasn't calculated. In our tests in GaN, this method's emission peaks were 0.15 to 0.9 eV too low.", "Where Co has a partly filled d or f shell, its levels are less sure, since r²SCAN misplaces such a shell. At a charge of +3 a state with two unpaired electrons lay lowest in PBEsol, but had some of its charge in a band. So the one that was kept, with no unpaired electrons, may be an excited state, and that charge more stable than it seems.", "With the Fermi level at the valence-band top, the formation energy is 1.17 eV at a charge of +3. By these runs that charge is never stable, and in a larger cell the defect may not keep it.", "With the Fermi level less than 0.01 eV above the valence-band top its energy is below zero, so it would form until it had pushed the Fermi level back.", "The level (+1/0) lies inside r²SCAN's own valence band, and would leave the gap if it moved with that edge to HSE06's. Only the nearest neighbours are listed, so longer bonds may be left out."]}, "run_times": {"this_property": ["Our DFT code, r²SCAN single point, 2 runs (8 atoms): 5 s (72 k-points) and 13 s (243 k-points) on 4 vCPUs (AMD EPYC).", "Our DFT code, r²SCAN single point with band energies, 3 runs (8 atoms): from 8 s (72 k-points, bands at 46 k-points) to 10 s (147 k-points, bands at 4 k-points) on 4 vCPUs (AMD EPYC), summing to 27 s.", "Our DFT code, HSE06 single point (8 atoms, 72 k-points): 27 s on 16 vCPUs (AMD EPYC).", "Our DFT code, r²SCAN DFPT Γ-point phonons, permittivity and Born charges with their ground state (8 atoms, 98 k-points, 300-point k-mesh for the density and further k-points of its own for the field's response): 65 s on 16 vCPUs (AMD EPYC).", "pydefect, finite-size charge corrections, 30 runs: 1 to 3 s each on 4 vCPUs, summing to 70 s.", "Its runs, timed or not, include those on the perfect crystal, and any on an element, but not those behind its hull of competing phases."]}}